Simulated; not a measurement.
{"title": "CH₃Cl(g) → CH₃* + Cl*, at two bonded surface atoms (bare Si and bare C) on otherwise H-covered 4H-SiC(11-20)", "sort": "dissociative adsorption", "process": "epitaxy on 4H-SiC from the vapour, or its doping, pretreatment or contamination", "equation": "CH₃Cl(g) → CH₃* + Cl*", "surface": "H-covered 4H-SiC(11-20): the unreconstructed a-plane. Each dangling bond bears H, except at the reacting site. The site is two bonded surface atoms (Si and C), which are bare. What it costs to uncover a site isn't counted. In the equation, * marks a group on the surface.", "molecules": ["chloromethane"], "series": [{"series": "dissociative adsorption, as the reaction changes (crystal: 4H-SiC; face: (11-20); cover of the other sites: H; at two bonded surface atoms (bare Si and bare C))", "what_changes": "the reaction", "here": "CH₃Cl(g) → CH₃* + Cl*"}, {"series": "dissociative adsorption, as the face changes (reaction: CH₃Cl(g) → CH₃* + Cl*; crystal: 4H-SiC; cover of the other sites: H)", "what_changes": "the face", "here": "(11-20), at two bonded surface atoms (bare Si and bare C)"}], "method": {"slab": "The slab has 5 atomic layers, and was built at the bulk's r²SCAN+rVV10 lattice constants. Its lowest layer is held, as is the underside's ending of H. The top's reconstruction and cover were chosen, and weren't tested against others. For this record DFT relaxed all but the 32 held atoms of the slab's 110 (Si₄₀C₄₀H₃₀), in a periodic cell of 10.65 by 10.07 Å at 90° (1.07 nm²) that is 25 Å high. Any DFT that went into making the slab beforehand, as for its lattice constants, was done in our DFT code, another plane-wave PAW code.", "dft": "Plane-wave PAW DFT in VASP 6.6.1, with a cutoff of 500 eV, a 2×2 mesh of k-points shifted from Γ by 0.5 and 0.5 of a step, Gaussian smearing of 0.02 eV and a dipole correction. Each gas is one molecule in a box, at the same cutoff. The PAW datasets are VASP's C_GW_new, Cl_h, H_GW and Si, whose projectors are applied in real space on slabs. Structures were converged on r²SCAN+rVV10's own forces, to 0.03 eV/Å unless a doubt says otherwise, by our optimiser, in which a learned potential only chooses the next point. Each energy is then a single point from a fresh start, with its total moment held at a whole number. Where a closed shell on a slab had orbitals that polarise easily, or a narrow gap, a start with opposed moments was tried too, and a triplet if that won, if the gap was narrow or, in r²SCAN+rVV10, if one atom had filled and empty levels close together. A molecule with a small gap was tried at other total moments. Other methods began from r²SCAN+rVV10's moments, and on a slab kept an open shell's total. The lowest state is given, and that search can miss a lower one. The values in HSE06-D3(BJ), rev-vdW-DF2 and RPBE are such single points on r²SCAN+rVV10's structures, and not those methods' own minima or saddles. RPBE has no dispersion term, so can put a state that dispersion binds, as it does a large adsorbed molecule, far too high. Short launches in RPBE start each run, seed its spins, and print the charges of r²SCAN+rVV10's orbitals, which they then hold still. Their energies and forces, of which VASP can warn, aren't used.", "search": "Paths were searched with the potential PET-MAD (PET-MAD-S 1.6, learned from r²SCAN without spin), with D3(BJ) added. From 2 choices of reacting atoms it relaxed 97 poses with the bonds half made, tried to climb from 6 of them to saddles, and drove the bonds from 10 other starts, and found 8 paths, repeats included. The choices were of these sorts: CH₃ goes to the Si atom and Cl to the C atom; CH₃ goes to the C atom and Cl to the Si atom. 2 of the lowest paths were then tried in DFT. The record gives one that runs downhill from the gas if there is one, and otherwise the lowest, preferring those without side reactions. Each saddle has a negative curvature in DFT, and was followed down on both sides. A lower path, or another reaction altogether, may exist. Any barrier between the gas and the path's start wasn't searched for in DFT.", "clusters": "A value “on a cluster” is the slab's in HSE06-D3(BJ), plus the named method's less HSE06-D3(BJ)'s on C9H25ClSi7, which is cut from each structure around the reacting atoms, with H on its 19 cut bonds. A gas is its own cluster. Those runs are PySCF's, all-electron and scalar-relativistic (X2C), with density fitting and no counterpoise correction. The functionals are in x2c-TZVPPall with added diffuse functions, and the VV10 and rVV10 terms are evaluated on densities that were converged without them. Whatever the cluster leaves out, such as most of a molecule's binding by dispersion, stays the hybrid's. As a test of the cut, the change from r²SCAN+rVV10 to HSE06-D3(BJ) in the reaction energy differs by 0.07 eV between cluster and slab, or 2% of that value. In six other cases, ωB97M-V's values on a cluster lay a mean 0.07 eV (6%) from its values on the whole slab in our DFT code, mostly binding more, and 0.19 eV (25%) for one adsorption.", "zero_point_terms": "They are harmonic, from the vibrations of 16 atoms at and around the reacting bonds, with all the others held. Each is for r²SCAN+rVV10's own states, and needn't suit a method whose value is between others. DFT's are from central differences of 0.03 Å, which soften the turning of an X–H, so that a free H₂'s or HF's reads up to about 200i cm⁻¹. "}, "known_errors": ["This sort of step missed our check against measurements. Against 3 measured activation energies of hydrides' and HCl's sticking on Si(001) and Ge(001), with zero-point terms added and the lowest of our mechanisms for each, r²SCAN+rVV10 was off by 0.33 eV on average (98% of their mean size), and too low in each. On the same structures the error was 0.26 eV (77%) in HSE06-D3(BJ), 0.21 eV (62%) in rev-vdW-DF2, 0.19 eV (57%) in RPBE. An apparent activation energy of sticking is only a rough measure of the saddle's energy from the gas. These checks, and any counts of repeated searches, are from calculations in our DFT code, another code. On our DFT code's structures for 81 cases, VASP's barriers and energies differed from that code's by a mean 0.016 eV in r²SCAN+rVV10 (1.4% of their mean size), by 0.009 eV or less in HSE06-D3(BJ) and RPBE (under 1%), and by 0.031 eV in rev-vdW-DF2 (3%). In the 38 quickest of 64 cases that were repeated whole, r²SCAN+rVV10's values differed by a median 0.013 eV (1%). But three of those searches ended with another path or site, and had values up to fourfold, or 1.5 eV, apart.", "In 94 random steps of this kind, a second search with two to four times the tries found a path more than 0.1 eV lower, or one with no barrier, in 6, where barriers averaged 1.0 eV. Six slower ones hadn't ended, and neither search can find a mechanism that wasn't among its routes.", "In our DFT code, a finer k-mesh moved barriers and reaction energies by under 0.01 eV on average (under 1%), and by 0.17 eV at most.", "Energies are electronic ones, extrapolated to no smearing, with no zero-point, thermal or entropy terms and no spin–orbit coupling. They hold for this slab and coverage, and the slab's size wasn't varied for this case."], "reacting_bonds": {"site_and_mechanism": "CH₃ goes to the C atom and Cl to the Si atom", "bonds_to_form": ["C111–C8", "Cl112–Si9"], "bonds_to_break": ["C111–Cl112"]}, "outcome": "One saddle was found on the path.", "values": [{"quantity": "barrier", "definition": "The energy of the saddle less that of the path's start.", "eV": {"r²SCAN+rVV10": 0.72, "HSE06-D3(BJ)": 0.98, "rev-vdW-DF2": 0.68, "RPBE": 0.73, "ωB97M-V on a cluster": null}, "agreement": "The slab's 3 methods with dispersion span 0.30 eV, or 42% of r²SCAN+rVV10's value.", "zero_point_term_to_add_eV": {"r²SCAN+rVV10": -0.1}}, {"quantity": "saddle's energy from the gas", "definition": "The energy of the saddle less that of the reactants apart. It's negative where the saddle lies below the gas's level.", "eV": {"r²SCAN+rVV10": 0.01, "HSE06-D3(BJ)": 0.19, "rev-vdW-DF2": 0.02, "RPBE": 0.75, "ωB97M-V on a cluster": null}, "agreement": "The slab's 3 methods with dispersion agree on the sign, and span 0.18 eV.", "zero_point_term_to_add_eV": {"r²SCAN+rVV10": -0.05}}, {"quantity": "reverse barrier", "definition": "The energy of the saddle less that of the path's end.", "eV": {"r²SCAN+rVV10": 3.62, "HSE06-D3(BJ)": 3.94, "rev-vdW-DF2": 3.42, "RPBE": 3.12, "ωB97M-V on a cluster": null}, "agreement": "The slab's 3 methods with dispersion span 0.52 eV, or 14% of r²SCAN+rVV10's value.", "zero_point_term_to_add_eV": {"r²SCAN+rVV10": -0.18}}, {"quantity": "adsorption energy", "definition": "The energy of the path's start less that of the reactants apart. It's negative where the gas binds, before it reacts. Only places near the reacting sites were searched.", "eV": {"r²SCAN+rVV10": -0.71, "HSE06-D3(BJ)": -0.78, "rev-vdW-DF2": -0.66, "RPBE": 0.03, "ωB97M-V on a cluster": -0.75}, "agreement": "The slab's 3 methods with dispersion agree on the sign, and span 0.12 eV, or 17% of r²SCAN+rVV10's value.", "zero_point_term_to_add_eV": {"r²SCAN+rVV10": 0.05}}, {"quantity": "reaction energy", "definition": "The energy of the path's end less that of the reactants apart. It's negative where the step releases energy. The product is the minimum in which this path ends, and may not be the lowest.", "eV": {"r²SCAN+rVV10": -3.61, "HSE06-D3(BJ)": -3.75, "rev-vdW-DF2": -3.4, "RPBE": -2.37, "ωB97M-V on a cluster": -3.76}, "agreement": "The slab's 3 methods with dispersion agree on the sign, and span 0.35 eV, or 10% of r²SCAN+rVV10's value. RPBE, without dispersion, has the same sign as r²SCAN+rVV10.", "zero_point_term_to_add_eV": {"r²SCAN+rVV10": 0.12}}], "rate_constants": {"about": "log₁₀ of rates in s⁻¹ over one saddle at one site, by harmonic transition-state theory. Each takes its method's energies, and r²SCAN+rVV10's quantum vibrations of the atoms that the zero-point terms cover, with those under 50 cm⁻¹ raised to that. The spread is that of the methods with dispersion. It isn't the whole error, since tunnelling, other paths, anharmonic motion and the other atoms' entropy are left out. None is given where a barrier is too low for the theory, or from a molecule that the method binds by under 3kT. They haven't been checked against measurements, and aren't rates of growth or etching.", "tables": [{"of": "From the gas over the saddle. It's for a free site and an ideal gas at 1 Torr, and holds while adsorbed molecules mostly desorb again. None is given where they would mostly fill the site.", "rates": [{"celsius": 1100, "log10_per_second": {"r²SCAN+rVV10": 3.2, "HSE06-D3(BJ)": 2.6, "rev-vdW-DF2": 3.2, "RPBE": 0.5}, "spread_in_decades": 0.6}, {"celsius": 1350, "log10_per_second": {"r²SCAN+rVV10": 3.4, "HSE06-D3(BJ)": 2.8, "rev-vdW-DF2": 3.3, "RPBE": 1.1}, "spread_in_decades": 0.6}, {"celsius": 1600, "log10_per_second": {"r²SCAN+rVV10": 3.5, "HSE06-D3(BJ)": 3.0, "rev-vdW-DF2": 3.5, "RPBE": 1.5}, "spread_in_decades": 0.5}]}, {"of": "From the path's start over the saddle. The molecule can desorb instead, so this doesn't rank gases by how readily they react.", "rates": [{"celsius": 1100, "log10_per_second": {"r²SCAN+rVV10": 11.2, "HSE06-D3(BJ)": 10.3, "rev-vdW-DF2": 11.4, "RPBE": null}, "spread_in_decades": 1.1}, {"celsius": 1350, "log10_per_second": {"r²SCAN+rVV10": 11.6, "HSE06-D3(BJ)": 10.9, "rev-vdW-DF2": 11.8, "RPBE": null}, "spread_in_decades": 0.9}, {"celsius": 1600, "log10_per_second": {"r²SCAN+rVV10": 11.9, "HSE06-D3(BJ)": 11.3, "rev-vdW-DF2": 12.1, "RPBE": null}, "spread_in_decades": 0.8}]}, {"of": "Backwards from the path's end over the saddle.", "rates": [{"celsius": 1100, "log10_per_second": {"r²SCAN+rVV10": 2.4, "HSE06-D3(BJ)": 1.2, "rev-vdW-DF2": 3.1, "RPBE": 4.2}, "spread_in_decades": 1.9}, {"celsius": 1350, "log10_per_second": {"r²SCAN+rVV10": 4.4, "HSE06-D3(BJ)": 3.4, "rev-vdW-DF2": 5.0, "RPBE": 5.9}, "spread_in_decades": 1.6}, {"celsius": 1600, "log10_per_second": {"r²SCAN+rVV10": 5.9, "HSE06-D3(BJ)": 5.0, "rev-vdW-DF2": 6.4, "RPBE": 7.2}, "spread_in_decades": 1.4}]}]}, "notes": ["ωB97M-V on a cluster gave no energy for the saddle. A closed shell or a doublet on the cluster can't stand for the slab's spin.", "HSE06-D3(BJ)'s values, and any that build on them, are less sure for the saddle, where r²SCAN+rVV10's gap is under 0.3 eV, since exact exchange on so few k-points can open a false gap.", "HSE06-D3(BJ)'s exact exchange is on VASP's coarser grid (PRECFOCK = Fast). "], "states": {"about": "All of these are r²SCAN+rVV10's, unless a key names another method. An atom's number is its place in the cell, and a bonded neighbour is any atom within about 1.3 times the sum of the covalent radii, which at a saddle can be a mere contact. Energies count from the surface before the step, with any arriving gas far away. An imaginary wavenumber is from DFT's curvature along a direction that the optimiser's model gave, so its size is roughly a lower limit. Stiff vibrations are the harmonic ones above 1300 cm⁻¹, of the atoms around the reacting bonds alone. An atom's moment is that within its Voronoi cell. A slab's gap and edges are those of the whole thin slab at its k-points, surface states and underside included, so they aren't the material's own. Those points omit Γ, so they can overstate even the slab's gap, and serve only to compare states. Where a molecule has no bound empty level, its LUMO is a state of its box. The dipole is the whole cell's, and is positive where its positive end is on top. Bader's charges are from VASP's smooth valence density, in basins that critic2 found, and in tests lay up to 0.23 e from those of our DFT code (about 6% of Si's, and 10% of H's). ", "in_order": [{"state": "the surface before the step", "is": "a minimum", "stiff_vibrations_per_cm": [2136, 2199, 3039], "bonded_neighbours_Å": {"C8": "Si9 1.73, Si6 1.82, Si26 1.84", "Si9": "C8 1.73, C11 1.83, C23 1.83"}, "bader_charges_e": {"C8": -2.62, "Si9": 2.57}, "gap_eV": {"r²SCAN+rVV10": 2.01, "HSE06-D3(BJ)": 2.69}, "band_edges_from_the_vacuum_eV": {"r²SCAN+rVV10": {"highest_filled": -5.05, "lowest_empty": -3.04}, "HSE06-D3(BJ)": {"highest_filled": -5.43, "lowest_empty": -2.74}}, "dipole_e_Å": -0.06}, {"state": "the arriving gas", "is": "a molecule of CH₃Cl", "lengths_Å": {"C111–Cl112": 1.78}, "stiff_vibrations_per_cm": [1371, 1470, 1473, 3062, 3165, 3168], "bonded_neighbours_Å": {"C111": "H113 1.09, H115 1.09, H114 1.09, Cl112 1.78", "Cl112": "C111 1.78"}, "bader_charges_e": {"C111": 0.12, "Cl112": -0.28}, "homo_lumo_gap_eV": {"r²SCAN+rVV10": 7.02, "HSE06-D3(BJ)": 7.53}}, {"state": "the path's start", "is": "a minimum", "energy_eV": -0.71, "lengths_Å": {"C111–C8": 3.21, "Cl112–Si9": 2.55, "C111–Cl112": 1.8}, "bonded_neighbours_Å": {"C8": "Si9 1.75, Si6 1.82, Si26 1.82", "Si9": "C8 1.75, C11 1.84, C23 1.84, Cl112 2.55", "C111": "H115 1.09, H113 1.09, H114 1.10, Cl112 1.80", "Cl112": "C111 1.80, Si9 2.55"}, "bader_charges_e": {"C8": -2.65, "Si9": 2.64, "C111": 0.02, "Cl112": -0.33, "sum over the atoms from the gas": 0.02}, "gap_eV": {"r²SCAN+rVV10": 2.72, "HSE06-D3(BJ)": 3.36}, "dipole_e_Å": 0.39}, {"state": "the saddle", "is": "a saddle", "energy_eV": 0.01, "lengths_Å": {"C111–C8": 3.25, "Cl112–Si9": 2.22, "C111–Cl112": 2.27}, "angles_deg": {"Cl112–C111–C8": 68, "C111–Cl112–Si9": 97}, "imaginary_wavenumber_per_cm": 1003, "stiff_vibrations_per_cm": [1388, 1415, 2116, 2145, 3033, 3045, 3237, 3280], "bonded_neighbours_Å": {"C8": "Si9 1.78, Si6 1.82, Si26 1.83", "Si9": "C8 1.78, C11 1.85, C23 1.87, Cl112 2.22", "C111": "H115 1.08, H113 1.08, H114 1.09", "Cl112": "Si9 2.22"}, "bader_charges_e": {"C8": -2.48, "Si9": 2.74, "C111": -0.12, "Cl112": -0.57, "sum over the atoms from the gas": -0.32}, "moments_muB": {"cell": 0.0, "C8": -0.28, "C111": 0.27}, "gap_eV": {"r²SCAN+rVV10": 0.22, "HSE06-D3(BJ)": 0.58}, "dipole_e_Å": 0.29}, {"state": "the path's end", "is": "a minimum", "energy_eV": -3.61, "lengths_Å": {"C111–C8": 1.57, "Cl112–Si9": 2.11, "C111–Cl112": 3.23}, "bonded_neighbours_Å": {"C8": "C111 1.57, Si9 1.86, Si6 1.87, Si26 1.91", "Si9": "C8 1.86, C11 1.86, C23 1.87, Cl112 2.11", "C111": "H114 1.08, H115 1.09, H113 1.10, C8 1.57", "Cl112": "Si9 2.11"}, "bader_charges_e": {"C8": -2.07, "Si9": 2.77, "C111": 0.02, "Cl112": -0.76, "sum over the atoms from the gas": -0.74}, "gap_eV": {"r²SCAN+rVV10": 3.93, "HSE06-D3(BJ)": 4.54}, "dipole_e_Å": -0.11}]}, "structures": {"about": "Positions in Å of the reacting groups and the atoms that hold them, with the vacuum along +z. The slab is periodic in its plane, so two bonded atoms may be printed a cell apart. The minima and saddles are r²SCAN+rVV10's.", "the path's start": "Si6 6.23 2.59 13.32; C8 6.22 4.40 13.31; Si9 4.62 5.09 13.15; C11 4.47 6.92 13.29; C23 3.53 4.40 11.83; Si26 7.10 5.03 11.85; C111 5.23 4.62 16.36; Cl112 3.68 4.55 15.45; H113 5.27 3.73 16.98; H114 6.01 4.63 15.59; H115 5.21 5.53 16.95", "the saddle": "Si6 6.23 2.57 13.34; C8 6.18 4.38 13.26; Si9 4.55 5.09 13.26; C11 4.47 6.93 13.30; C23 3.53 4.40 11.84; Si26 7.11 5.03 11.83; C111 5.60 4.78 16.44; Cl112 3.69 4.55 15.24; H113 5.47 3.86 17.00; H114 6.33 4.79 15.64; H115 5.32 5.71 16.91", "the path's end": "Si6 6.20 2.51 13.31; C8 6.19 4.38 13.40; Si9 4.47 5.07 13.32; C11 4.46 6.93 13.31; C23 3.56 4.41 11.83; Si26 7.11 5.04 11.86; C111 6.80 4.69 14.81; Cl112 3.59 4.57 15.17; H113 7.25 3.80 15.26; H114 7.57 5.45 14.80; H115 6.03 5.03 15.51"}, "run_times": ["relaxations with the learned potential PET-MAD and D3(BJ) (110 atoms): 46 s on 8 vCPUs (AMD EPYC).", "search for the step's paths with the learned potential PET-MAD and D3(BJ) (115 atoms): 3,203 s on 16 vCPUs (AMD EPYC).", "single points of a molecule or a capped cluster in HSE06-D3(BJ), ωB97M-V, r²SCAN+rVV10, in a triple-zeta basis, in PySCF, 3 runs (37 to 42 atoms): 485 to 644 s each on 16 vCPUs (AMD EPYC, Intel Xeon).", "single points of a molecule or a capped cluster in HSE06-D3(BJ), ωB97M-V, r²SCAN+rVV10, in a triple-zeta basis, in PySCF (5 atoms): 18 s on 8 vCPUs (Intel Xeon)."]}